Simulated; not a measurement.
{"formula": "CaCu2O3", "space_group": "Pmmn", "property": "magnetic ground state among collinear orders", "method": {"name": "r²SCAN", "program": "our DFT code", "known_error": "On insulators without a U in our tests, it told rightly whether a magnet has a net moment or is an antiferromagnet in 124 of 135, missed measured ordered moments by 0.4 μB on average, and gave an order to 9 of 22 that really have none."}, "notes": ["The moments are spins alone, and a site's is that within a sphere whose radius is about 0.4 of its atom's shortest bond.", "A label such as O2 counts that element's sites, in the structure's order."], "caution": "Some of these results are doubtful; see the notes after them.", "structure": {"origin_choice": 2, "cell": {"a": 4.046, "b": 10.243, "c": 3.524}, "sites": [["Ca", "2a", 0.25, 0.25, 0.1167], ["Cu", "4e", 0.25, 0.5846, 0.3767], ["O", "2b", 0.25, 0.75, 0.1516], ["O", "4e", 0.25, 0.0844, 0.5912]], "relaxed_in": "r²SCAN", "starting_structure": "a calculated one from the Materials Project"}, "values": {"magnetic_order": "antiferromagnetic", "kind_of_order_is_decided_in_this_method": true, "net_moment_μB_per_formula_unit": 0.0, "site_moments_μB": {"Cu": [0.51, -0.51], "O2": [0.06, -0.06]}, "list_of_orders": [{"order": "the ground state's order (spins opposed in half of the Cu–Cu pairs at 2.80 Å, all at 3.39 Å, all at 4.05 Å and 2/3 at 6.85 Å)", "energy_meV_per_magnetic_atom": -100}, {"order": "spins opposed in half of the Cu–Cu pairs at 2.80 Å, all at 3.39 Å, all at 4.05 Å and 1/3 at 6.85 Å", "energy_meV_per_magnetic_atom": -100}, {"order": "spins opposed in half of the Cu–Cu pairs at 2.80 Å, none at 3.39 Å, all at 4.05 Å and 1/3 at 6.85 Å", "energy_meV_per_magnetic_atom": -93}, {"order": "no moments", "energy_meV_per_magnetic_atom": 0}]}, "measured": ["The measured magnetic order is antiferromagnetic, at 12 K, by neutron diffraction, on a single crystal (Kiryukhin et al., arXiv:cond-mat/0009158, 2000).", "The measured ordered moment of its Cu atoms is 0.2 μB (quoted by Goiran et al., arXiv:cond-mat/0501647, 2005).", "A real order can be non-collinear, or repeat over a longer distance than any of the few arrangements that are calculated.", "An ordered moment that is measured by neutrons includes the orbital part, and in an antiferromagnet is lowered by zero-point fluctuations of the spins, while a calculated one is the spin within a sphere."], "ground_state": {"method": "r²SCAN", "program": "our DFT code", "energy_above_hull_meV_per_atom": 36}, "notes_on_the_results": {"notes": ["By their coarse meshes of k-points, the list's energies can be several meV off.", "An estimate puts this formula's other structure higher. It rests on a stored DFT result in VASP's r²SCAN, shifted by a fit to the scale of our DFT code's r²SCAN. Only the shift depends on a structure that a learned potential relaxed.", "Spins are opposed in half of the Cu–Cu pairs at 2.80 Å and in all at 3.39 Å. The pairs that O bridges at over 140° are Cu–O–Cu at 4.05 Å (174°), all opposed.", "This is the lowest state found from 24 collinear starts. The list's distances and energies, per Cu, are from rougher runs with fewer k-points, on one structure close to the final one. With the two compared states relaxed and with the full k-points, this state lies 115 meV per Cu below parallel spins. In the list, the state at 0 is a metal.", "This order's structure is far from that of the state with which it's compared, and no relaxation from it ended with parallel spins, so their difference needn't be a coupling of the spins.", "Without a U, the gap in r²SCAN of a compound with moments on an open d shell can be several times too narrow."]}}